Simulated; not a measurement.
{"formula": "GdNi2B2C", "space_group": "I4/mmm", "property": "phonon-limited electrical resistivity", "method": {"name": "Harmonic phonons and their coupling to each spin's electrons by linear response in PBEsol, without spin–orbit coupling, and then the Boltzmann equation with the spins held in the ground state's order, whose result our own script scales to the converged plasma energies", "program": "dft", "known_error": "It leaves out magnons and disorder of the spins, and in our tests it gave 0.24 to 0.79 times the measured resistivities of seven magnets that are ordered at 300 K, and Fe's current a polarisation of 21%, against 77% measured in a film (arXiv:2412.20531), but no crystal in those tests has f electrons among its bands."}, "notes": ["The mesh of phonons stands for a supercell 14 Å wide.", "The resistivity that is given without an axis is the inverse of the conductivity's mean over directions, any mean free path is a mean too, and each plasma energy a root mean square.", "The current is shared between the spins by Ziman's formula, as if only phonons scattered, and no collision flipped a spin.", "Magnons and disorder of the spins are left out. They add to the resistivity and mix the two spins' currents, the more so the nearer the ordering temperature is, which isn't calculated here. PBEsol treats the f electrons of Gd as ordinary band electrons, which is wrong where they are nearly localised.", "A magnet's phonons are interpolated plainly, with no correction from the mesh for the Fermi surface, which can put λ a fifth or more off.", "These numbers are for spins that are held in order, which can itself make directions differ. If the real crystal orders only below 300 K, or not at all, then at 300 K its current isn't polarised, and any disordered moments may scatter more than the phonons do.", "It's in PBEsol since we don't run r²SCAN's linear response on magnets.", "The remaining notes are on the crystal's structure and ground state.", "r²SCAN can choose the wrong magnetic order in a metal."], "caution": "Some of these results are doubtful; see the notes after them.", "values": {"resistivity_300K_microohm_cm": 23, "resistivity_by_axis_300K_microohm_cm": {"a": 21, "c": 32}, "current_weighted_mean_free_path_300K_nm": 5.2, "currents_spin_polarisation_towards_the_majority_percent": 14, "largest_size_of_that_polarisation_along_any_direction_percent": 16, "carriers_by_spin": {"majority": {"plasma_energy_eV": 3.3, "states_at_fermi_level_per_eV_per_atom": 0.22, "electron_phonon_coupling_lambda": 0.44, "transport_electron_phonon_coupling": 0.48}, "minority": {"plasma_energy_eV": 3.1, "states_at_fermi_level_per_eV_per_atom": 0.33, "electron_phonon_coupling_lambda": 0.47, "transport_electron_phonon_coupling": 0.56}}}, "structure": {"cell": {"a": 3.566, "c": 10.261}, "sites": [["Gd", "2a", 0, 0, 0], ["Ni", "4d", 0, 0.5, 0.25], ["B", "4e", 0, 0, 0.3544], ["C", "2b", 0, 0, 0.5]], "relaxed_in": "r²SCAN", "starting_structure": "a calculated one from the Materials Project"}, "measured": ["The measured Néel temperature of its Gd atoms is 19.5 K, from the specific heat, on a single crystal (El Massalami et al., arXiv:cond-mat/0302526, 2003)."], "ground_state": {"method": "r²SCAN", "program": "dft", "energy_above_hull_meV_per_atom": 0, "magnetic_order": "ferromagnetic", "kind_of_order_is_decided_in_this_method": false}, "notes_on_the_results": {"notes": ["The values aren't for the structure given, but for the one to which it relaxes again in PBEsol, where its volume is 1.9% smaller. The moments within its atoms' spheres are 4% below the ground state's, and its net moment is 7.03 μB per formula unit, against the ground state's 7.28.", "Any mean free path isn't scaled to the converged plasma energies, and its convergence wasn't checked. With an eighth of the points on the mesh for the Fermi surface, the resistivity differs by up to 5%. For any spin that carries much of the current, the full mesh's density of states is within 3% of the converged one. The phonons' own mesh wasn't refined. At q = (0.5, 0, 0.5) in the reciprocal axes of the cell that is given, where a distortion would double the primitive cell, the phonons are merely interpolated, so an instability there could be missed.", "The remaining notes are on the crystal's structure and ground state.", "The magnetic order is undecided, since the lowest states are too close to rank with confidence."]}, "run_times": {"this_property": ["PBEsol single point, 2 runs (6 atoms, spin-polarised): 7 s (147 k-points) and 18 s (1,600 k-points) on 4 vCPUs (Intel Xeon).", "PBEsol relaxation (6 atoms, 576 k-points, spin-polarised, 6 steps): 20 s on 4 vCPUs (Intel Xeon).", "PBEsol DFPT electron–phonon coupling with its ground state and Boltzmann resistivity (6 atoms, 256 k-points, 32-point q-mesh, 6,912-point fine k- and q-mesh, spin-polarised): 7.9 min on 60 vCPUs (AMD EPYC).", "Together these used 7.9 vCPU-hours."]}}